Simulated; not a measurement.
{"formula": "BaCaBi", "space_group": "I4/mmm", "property": "orbital make-up of the electronic states", "method": {"name": "r²SCAN+rVV10, with Löwdin's projections of the states", "program": "our DFT code", "known_error": "In our tests on 61 crystals, our DFT code and VASP agreed within 0.05 eV on a centre and 1 point on a share nine times in ten, but another choice of orbitals often changes a share by 10 to 60% of itself, and typically moves a centre by 0.1 eV, or by 0.3 for an early metal's d and 0.7 for a metal's p."}, "notes": ["Our DFT code projects the states on free atoms' orbitals, made orthogonal by Löwdin's method, and our own script averages over energy, so counts and shares are approximate.", "A shell's centre is the mean energy of the middle 80% of its filled states, over all its element's atoms, and its marks are the means around their 10% and 90% points. Its count includes its share of the bonds, so a formally empty shell has one too.", "Energies are from the Fermi level, and states are counted down to −17 eV. A shell may have gaps between its marks, so its centre is a mean and needn't be a level. Weight in a distant band can pull a mark far out, and the centre too.", "Densities of states are of both spins, and are converged to about 5%, except beside narrow peaks and in dips. Those at the Fermi level are averaged over about 0.1 eV, so beside a steep edge they take in its tail.", "The empty d shells of Ba and Ca are projected on for the shares, and not for the counts.", "The d shells of Ba and Ca are wide enough to take in part of the neighbours' states, so their weight at the Fermi level can be too high.", "These states are calculated without spin–orbit coupling, which would split Ba 5p and Bi 6p."], "caution": "Some of these results are doubtful; see the notes after them.", "structure": {"cell": {"a": 5.055, "c": 18.249}, "sites": [["Ba", "4e", 0, 0, 0.1731], ["Ca", "4c", 0, 0.5, 0], ["Bi", "4e", 0, 0, 0.3741]], "relaxed_in": "r²SCAN+rVV10", "starting_structure": "a calculated one from the Open Quantum Materials Database"}, "values": {"filled_shells": {"Ba 5p": {"electrons_per_atom": 6.0, "centre_eV": -14.45, "lower_mark_eV": -14.6, "upper_mark_eV": -14.3}, "Bi 6s": {"electrons_per_atom": 1.9, "centre_eV": -10.62, "lower_mark_eV": -10.8, "upper_mark_eV": -10.1}, "Bi 6p": {"electrons_per_atom": 4.9, "centre_eV": -2.13, "lower_mark_eV": -3.1, "upper_mark_eV": -1.4}}, "states_at_the_fermi_level_per_eV_per_atom": 0.13, "mean_states_per_eV_per_atom_in_ranges_from_the_fermi_level": {"−1.5 to 0 eV": 0.29, "−0.3 to 0 eV": 0.31, "0 to 0.3 eV": 0.12, "0 to 1.5 eV": 0.74}, "shares_at_the_fermi_level_percent": {"Ba 5d": 40, "Ca 3d": 10, "Bi 6p": 7, "Bi 6s": 1, "the rest": 42}, "states_at_the_fermi_level_per_eV_per_atom_of_its_element": {"Ba 5d": 0.16, "Ca 3d": 0.038, "Bi 6s": 0.002, "Bi 6p": 0.029}}, "ground_state": {"method": "r²SCAN+rVV10", "program": "our DFT code", "energy_above_hull_meV_per_atom": 0, "magnetic_order": "none"}, "notes_on_the_results": {"notes": ["Within 1.5 eV of the Fermi level the density of states, per eV and atom and averaged over about 0.1 eV, is highest (1.59) at +1.30 eV. Within 1.5 eV of the Fermi level it is lowest (0.015) at −1.05 eV.", "The rest of the states lies in shells that aren't named, such as most elements' outer s, or in no orbital, as between the atoms. At the Fermi level it is so large that the named shells are a poor description. Most metals' empty p shells aren't projected on, so their neighbours' counts and shares take in part of that weight.", "The remaining notes are on the crystal's structure and ground state.", "The ground state's bands, in r²SCAN+rVV10, touch or overlap only slightly, and that functional can close a real gap."]}, "run_times": {"this_property": ["Our DFT code, r²SCAN+rVV10 single point with density of states, 2 runs (6 atoms, 7×7×7 k-mesh, 14×14×14 k-mesh for the density of states): 19 to 21 s each on 16 vCPUs (AMD EPYC).", "Of these, the runs added for the analysis of the shells (methods run: r²SCAN+rVV10) used 5.6 vCPU-minutes.", "Of these, the runs added for the analysis of the Fermi level (methods run: r²SCAN+rVV10) used 5.1 vCPU-minutes.", "A calculation may also rest on runs that weren't added for it."]}}